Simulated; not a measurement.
{"formula": "BaV3O8", "space_group": "P-1", "property": "infrared spectrum", "method": {"name": "r²SCAN+U (U = 1 eV on V), from the harmonic vibrations at Γ and the Born charges, with those charges from Berry phases, and with the electronic permittivity in HSE06", "program": "dft", "known_error": "In our tests of r²SCAN on 200 measured infrared and Raman lines of 41 crystals, half of the frequencies were within 1.6% and nine in ten within 7%, soft ones worst, but no intensity was compared with a measurement; none of those tests was on a magnet."}, "notes": ["In our tests HSE06's electronic permittivity was 5% below the measured one in MnO, and 7 to 25% below PBEsol+U's in four oxides.", "By symmetry, the optical modes are 15Ag, seen in Raman spectra alone; and 18Au, seen in infrared spectra alone.", "Only a few kinds of bond are examined in naming a mode's motion, so it may also stretch others.", "The lines are at their harmonic, transverse frequencies. Stability away from Γ wasn't calculated. Intensities are areas, averaged over directions and for a mole of the formula as it's written. A relative one has the largest as 100, and is null where symmetry forbids the line. Only the main shares of the kinetic energy are given.", "The remaining notes are on the crystal's structure and ground state.", "r²SCAN+U can choose the wrong magnetic order, or give one to a crystal that really has none.", "A U can give moments to a compound with one d electron that really has none, as it does the metal SrVO₃, and VO₂, whose ions really pair.", "With a U, an order of the d orbitals can distort a crystal far more than it really does."], "caution": "Some of these results are doubtful; see the notes after them.", "values": {"infrared_active_lines": 18, "strongest_line_cm-1": 750, "its_intensity_km_per_mol": 3196, "total_intensity_km_per_mol": 17224, "highest_polar_longitudinal_frequency_cm-1": 966, "lines": [{"frequency_cm-1": 71, "symmetry": "Au", "relative_intensity": 6, "raman_active": false, "kinetic_energy": "Ba 66%, O 21%"}, {"frequency_cm-1": 81, "symmetry": "Au", "relative_intensity": 3, "raman_active": false, "kinetic_energy": "Ba 67%, V 17%, O 17%"}, {"frequency_cm-1": 89, "symmetry": "Au", "relative_intensity": 3, "raman_active": false, "kinetic_energy": "Ba 67%, V 17%, O 17%"}, {"frequency_cm-1": 136, "symmetry": "Ag", "relative_intensity": null, "raman_active": true, "kinetic_energy": "O 74%, V 26%"}, {"frequency_cm-1": 142, "symmetry": "Ag", "relative_intensity": null, "raman_active": true, "kinetic_energy": "O 70%, V 30%"}, {"frequency_cm-1": 159, "symmetry": "Au", "relative_intensity": 9, "raman_active": false, "kinetic_energy": "O 95%"}, {"frequency_cm-1": 172, "symmetry": "Au", "relative_intensity": 5, "raman_active": false, "kinetic_energy": "O 92%"}, {"frequency_cm-1": 179, "symmetry": "Ag", "relative_intensity": null, "raman_active": true, "kinetic_energy": "V 60%, O 40%"}, {"frequency_cm-1": 211, "symmetry": "Ag", "relative_intensity": null, "raman_active": true, "kinetic_energy": "O 82%, V 18%"}, {"frequency_cm-1": 212, "symmetry": "Au", "relative_intensity": 52, "raman_active": false, "kinetic_energy": "V 57%, O 43%"}, {"frequency_cm-1": 228, "symmetry": "Ag", "relative_intensity": null, "raman_active": true, "kinetic_energy": "O 84%, V 16%"}, {"frequency_cm-1": 237, "symmetry": "Au", "relative_intensity": 15, "raman_active": false, "kinetic_energy": "V 65%, O 35%"}, {"frequency_cm-1": 254, "symmetry": "Au", "relative_intensity": 31, "raman_active": false, "kinetic_energy": "V 68%, O 32%"}, {"frequency_cm-1": 303, "symmetry": "Au", "relative_intensity": 21, "raman_active": false, "kinetic_energy": "O 83%, V 17%"}, {"frequency_cm-1": 314, "symmetry": "Au", "relative_intensity": 5, "raman_active": false, "kinetic_energy": "O 87%"}, {"frequency_cm-1": 343, "symmetry": "Au", "relative_intensity": 19, "raman_active": false, "kinetic_energy": "O 83%, V 17%"}, {"frequency_cm-1": 351, "symmetry": "Ag", "relative_intensity": null, "raman_active": true, "kinetic_energy": "O 91%"}, {"frequency_cm-1": 373, "symmetry": "Ag", "relative_intensity": null, "raman_active": true, "kinetic_energy": "O 92%"}, {"frequency_cm-1": 378, "symmetry": "Ag", "relative_intensity": null, "raman_active": true, "kinetic_energy": "O 93%"}, {"frequency_cm-1": 398, "symmetry": "Ag", "relative_intensity": null, "raman_active": true, "kinetic_energy": "O 98%"}, {"frequency_cm-1": 427, "symmetry": "Au", "relative_intensity": 27, "raman_active": false, "kinetic_energy": "O 83%, V 17%", "motion": "stretches V–O"}, {"frequency_cm-1": 431, "symmetry": "Au", "relative_intensity": 21, "raman_active": false, "kinetic_energy": "O 81%, V 19%", "motion": "stretches V–O"}, {"frequency_cm-1": 436, "symmetry": "Ag", "relative_intensity": null, "raman_active": true, "kinetic_energy": "O 84%, V 16%"}, {"frequency_cm-1": 443, "symmetry": "Ag", "relative_intensity": null, "raman_active": true, "kinetic_energy": "O 90%"}, {"frequency_cm-1": 476, "symmetry": "Au", "relative_intensity": 45, "raman_active": false, "kinetic_energy": "O 57%, V 43%", "motion": "stretches V–O"}, {"frequency_cm-1": 675, "symmetry": "Ag", "relative_intensity": null, "raman_active": true, "kinetic_energy": "O 64%, V 36%", "motion": "stretches V–O"}, {"frequency_cm-1": 685, "symmetry": "Au", "relative_intensity": 95, "raman_active": false, "kinetic_energy": "O 58%, V 42%", "motion": "stretches V–O"}, {"frequency_cm-1": 750, "symmetry": "Au", "relative_intensity": 100, "raman_active": false, "kinetic_energy": "O 63%, V 37%", "motion": "stretches V–O"}, {"frequency_cm-1": 767, "symmetry": "Ag", "relative_intensity": null, "raman_active": true, "kinetic_energy": "O 68%, V 32%", "motion": "stretches V–O"}, {"frequency_cm-1": 805, "symmetry": "Au", "relative_intensity": 67, "raman_active": false, "kinetic_energy": "O 79%, V 21%", "motion": "stretches V–O"}, {"frequency_cm-1": 886, "symmetry": "Ag", "relative_intensity": null, "raman_active": true, "kinetic_energy": "O 99%", "motion": "stretches V–O"}, {"frequency_cm-1": 907, "symmetry": "Au", "relative_intensity": 14, "raman_active": false, "kinetic_energy": "O 86%", "motion": "stretches V–O"}, {"frequency_cm-1": 943, "symmetry": "Ag", "relative_intensity": null, "raman_active": true, "kinetic_energy": "O 72%, V 28%", "motion": "stretches V–O"}]}, "structure": {"cell": {"a": 5.028, "b": 5.046, "c": 7.808, "alpha": 89.72, "beta": 71.23, "gamma": 60.32}, "sites": [["Ba", "1a", 0, 0, 0], ["V", "1g", 0, 0.5, 0.5], ["V", "2i", 0.4769, 0.7651, 0.2842], ["O", "2i", 0.1216, 0.758, 0.3437], ["O", "2i", 0.2156, 0.5245, 0.6477], ["O", "2i", 0.3642, 0.3169, 0.9441], ["O", "2i", 0.4076, 0.1292, 0.3394]], "relaxed_in": "r²SCAN+U (U = 1 eV on V)", "starting_structure": "a calculated one from the Alexandria database"}, "ground_state": {"method": "r²SCAN+U", "program": "dft", "energy_above_hull_meV_per_atom": 54, "magnetic_order": "ferromagnetic", "kind_of_order_is_decided_in_this_method": false}, "notes_on_the_results": {"notes": ["The second strongest line, at 685 cm⁻¹, is 95% as strong as the strongest, so a small error could make them change places.", "The Born charges, as means over directions and each element's atoms, are 2.93 for Ba, 5.09 for V and −2.28 for O. A line's dipole needn't follow from the mean Born charges, since their principal values run from 3.77 to 8.13 for V and from −5.82 to −0.71 for O.", "The remaining notes are on the crystal's structure and ground state.", "The crystal's relaxation began in space group R-3 with 12 atoms in the primitive cell, and didn't keep that symmetry.", "The crystal lies 54 meV per atom above another structure of this formula, one from the Materials Project in space group P2_1/m.", "The magnetic order is undecided, since the lowest states are too close to rank with confidence."]}, "run_times": {"this_property": ["r²SCAN+U finite-difference Γ-point phonons with their ground state (12 atoms, 144 k-points, spin-polarised): 7.0 min on 16 vCPUs (AMD EPYC).", "r²SCAN+U single point with Berry-phase polarisation, 37 runs (12 atoms, 320 k-points, spin-polarised): 21 to 51 s each on 16 vCPUs (AMD EPYC), summing to 24 min.", "HSE06 single point (12 atoms, 60 k-points, spin-polarised): 5.7 min on 16 vCPUs (AMD EPYC).", "HSE06 DFPT permittivity and Born charges with their ground state (12 atoms, 60 k-points, further k-points of its own for the field's response, spin-polarised): 4.2 min on 32 vCPUs (AMD EPYC).", "Together these used 12 vCPU-hours."]}}